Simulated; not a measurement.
{"fragment": "cyclo[C(CHC)CHCHCHCH]", "formula": "C7H5", "face": "Ni(111)", "about": "Part of a network of reactions for the thermal atomic layer deposition of Ni on itself. The slab was cut from the crystal at rev-vdW-DF2's lattice (a = 3.497 Å), and is 6.1 Å thick, with its lowest 50% of atoms held. It's a magnet in rev-vdW-DF2, with up to 0.7 μB on an atom, and the learned potentials that proposed its structures take no spin. In rev-vdW-DF2's tests of this slab with Cl, CO and an adatom, a finer k-mesh than the energies' moved an energy of adsorption by up to 0.01 eV (0.8%), a wider cell (where the site was the same) by 0.007 eV (0.4%), and more held layers by 0.01 eV (0.6%), where the percentages are of those energies' mean size. r²SCAN+rVV10 makes the clean slab a stronger magnet than rev-vdW-DF2 does (0.81 μB an atom against 0.65), and can stand apart on it: counted from CH₄ and H₂, it puts a C atom 0.48 eV higher, against at most 0.13 on the pure metals without spin.", "method": "Plane-wave PAW DFT. rev-vdW-DF2 made the structures and vibrations, from starts that learned potentials proposed, and r²SCAN+rVV10, optB88-vdW and RPBE are single points on those structures. optB88-vdW is close kin to rev-vdW-DF2, so their agreement shows little, and RPBE has no dispersion, so it binds large fragments too weakly. A star marks what is adsorbed. Each fragment is alone in its cell on a clean face, where a film that grows is crowded and rough. Energies are electronic, with no zero-point energy unless they say so. The slab is Ni64, with its lowest 32 atoms held, in a cell of 0.85 nm² by 22.5 Å, with a dipole correction. Its k-mesh is 2×2 shifted for structures and 3×3 shifted for energies, which are extrapolated from a Gaussian smearing of 0.2 eV. Each energy had a search for lower electronic states. rev-vdW-DF2's also tested for a magnet, and the other methods have spin only where it found one. Free molecules and solids were relaxed in rev-vdW-DF2 too, in cells and meshes of their own, and each method has one cutoff for them and the slab. Atoms count as bonded within 1.22 times the sum of their covalent radii plus 0.1 Å, and hollows of different stacking aren't told apart. Wavenumbers are with the slab held still, so by the reduced mass the stretch of a bond to one of its atoms is too low, by up to about half where that atom is much the lighter.", "search": "The learned potential PET-MAD relaxed 112 starts, which were made by docking it at random sites. It then tried 96 changes to the lowest. Another learned potential relaxed 144 more starts. DFT relaxed 3 of the proposed structures.", "known_errors": ["Against 9 binding energies of H, O and small molecules on Ru, Rh and Ir, derived from measurements, the mean absolute error was 0.33 eV (29% of the mean size) in rev-vdW-DF2, 0.49 (43%) in r²SCAN+rVV10, 0.33 (29%) in optB88-vdW and 0.29 (25%) in RPBE. In rev-vdW-DF2, all of them were too strong. RPBE's error is mostly that of NH₃ and two alkanes, which it binds too weakly or not at all. In rev-vdW-DF2, 7 differences between them of over 0.2 eV (0.61 on average) were 25% off, and 100% had the right sign. So rev-vdW-DF2 missed our pass mark (0.2 eV and 25%, with differences under 50% off and 85% right in sign). Trends between faces are barely tested. No measured case had a halogen, a precursor or a large ligand, or was on Mo or a compound.", "A random 75 early fragments were searched again, about three times as hard and from another seed. In rev-vdW-DF2 that found a state over 0.1 eV lower (3% of a mean formation energy) in 6 of them, by at most 0.8 eV. The larger ones among them had had about 50 to 65 starts on PET-MAD, where later ones have 112."], "first_starts_that_became_something_else_on_PET-MAD": {"cyclo[C(CHC)CCHCHCH]* + H*": 7, "cyclo[C(CCH)CHCCCH]* + 2 H*": 2, "cyclo[CCCHCHCH]* + CHC* + H*": 1}, "formation_energy_eV": {"reaction": "7 CH4(g) → cyclo[C(CHC)CHCHCHCH]* + 11.5 H2(g)", "rev-vdW-DF2": 6.84, "r²SCAN+rVV10": 7.79, "optB88-vdW": 6.97, "RPBE": 9.54, "range": "2.70 eV, 35% of their mean size (0.95 eV without RPBE)", "signs": "agree"}, "in_rev-vdW-DF2": {"bonded": "C to 3 Ni; C to 1 Ni (×6)", "bonds_to_the_slab_Å": {"C1–Ni(s)": [1.83, 1.86, 1.92], "C2–Ni(s)": [2.05], "C4–Ni(s)": [2.29], "C5–Ni(s)": [2.01], "C7–Ni(s)": [2.1], "C9–Ni(s)": [2.11], "C11–Ni(s)": [1.99]}, "own_bonds_Å": {"C1–C2": 1.41, "C2–C4": 1.47, "C4–C5": 1.47, "C5–C7": 1.46, "C7–C9": 1.44, "C4–C11": 1.45, "C9–C11": 1.47}, "bader_charge_e": -0.73, "bader_charges_e": {"C1": -0.43, "C2": -0.08, "C4": -0.07, "C5": -0.12, "C7": -0.11, "C9": -0.12, "C11": -0.12}, "work_function_eV": {"clean": 5.33, "with_it": 4.28}, "d_band_centre_of_the_bonded_atoms_when_clean_eV": -1.46, "moment_of_the_cell_μB": {"clean": 41.45, "with_it": 38.77}, "largest_move_of_a_slab_atom_Å": 0.19, "wavenumbers_cm-1": "73 130 180 270 306 346 394 447 492 550 566 584 670 718 744 756 771 795 850 872 956 964 1021 1114 1155 1178 1249 1287 1304 1334 1364 3017 3059 3069 3083 3096", "poses_and_their_eV_above_it_on_the_structures_mesh": [["C to 3 Ni; C to 1 Ni (×6)", 0.0], ["C to 3 Ni; C to 1 Ni (×6)", 0.05], ["C to 3 Ni; C to 1 Ni (×6)", 0.09]], "structure_Å": "C1 0.00 0.00 1.23; C2 0.14 -1.16 2.03; H3 -0.67 -1.51 2.68; C4 1.38 -1.95 1.99; C5 1.43 -3.41 2.06; H6 0.64 -4.00 2.53; C7 2.84 -3.79 2.11; H8 3.18 -4.75 2.52; C9 3.64 -2.60 2.07; H10 4.65 -2.53 2.47; C11 2.74 -1.44 1.99; H12 3.00 -0.46 2.39; Ni(s) -1.31 0.74 0.15; Ni(s) -0.14 -1.49 0.02; Ni(s) 1.16 0.79 0.05; Ni(s) 2.41 -1.36 0.03; Ni(s) 1.13 -3.61 0.08; Ni(s) 3.63 -3.55 0.18"}, "run_times": ["a search for a fragment's poses with the learned potential PET-MAD (76 atoms): 679 s on 16 vCPUs (Intel Xeon).", "relaxations with a learned potential, and not DFT (76 atoms): 20 s on one shared H100.", "rev-vdW-DF2 relaxation of a slab, 4 runs (64 to 76 atoms): 78 to 327 s each on 16 vCPUs (AMD EPYC).", "rev-vdW-DF2 single point on a slab, with a search for lower electronic states, 3 runs (64 to 76 atoms): 139 to 168 s each on 16 vCPUs (AMD EPYC, Intel Xeon).", "r²SCAN+rVV10 single point on a slab, with a search for lower electronic states, 2 runs (64 to 76 atoms): 408 to 550 s each on 16 vCPUs (AMD EPYC, Intel Xeon).", "optB88-vdW single point on a slab, with a search for lower electronic states, 2 runs (64 to 76 atoms): 154 to 158 s each on 16 vCPUs (AMD EPYC).", "RPBE single point on a slab, with a search for lower electronic states, 2 runs (64 to 76 atoms): 125 to 316 s each on 16 vCPUs (AMD EPYC, Intel Xeon).", "rev-vdW-DF2 force constants of an adsorbate by finite differences in the DFT code, 2 runs (76 atoms): 630 to 845 s each on 16 vCPUs (AMD EPYC)."]}